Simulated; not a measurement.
{"formula": "Sr2Ca6RhAu", "space_group": "Fm-3m", "property": "Mössbauer parameters", "of": {"nucleus": "197Au"}, "method": {"name": "r²SCAN", "program": "dft", "known_error": "In our tests on ten salts, and no alloy, its splittings missed the measured ones by 0.4 mm/s on average, and by as much where they were small."}, "notes": ["The parameters are for atoms at rest. They are calculated with harder PAW data than usual. Velocities are for the γ ray of 77.3 keV.", "The line was fitted to shifts from −1.47 to +2.45 mm/s, so one outside that range may be further off.", "The values leave out spin–orbit coupling."], "structure": {"cell": {"a": 11.508}, "sites": [["Sr", "8c", 0.25, 0.25, 0.25], ["Ca", "24e", 0.2424, 0, 0], ["Rh", "4a", 0, 0, 0], ["Au", "4b", 0.5, 0.5, 0.5]], "relaxed_in": "r²SCAN", "starting_structure": "a calculated one from the Alexandria database"}, "values": {"sites": {"Au": {"isomer_shift_mm_per_s": null, "quadrupole_splitting_mm_per_s": 0}}}, "ground_state": {"method": "r²SCAN", "program": "dft", "energy_above_hull_meV_per_atom": 26, "magnetic_order": "none"}, "notes_on_the_results": {"notes": ["At Au the isomer shift comes out as +8.33 mm/s.", "By Löwdin's projections, Au's d orbitals hold 9.69 electrons. These counts move charge from anions to cations, so they compare only between sites with like neighbours, and to about 0.03 electron.", "The isomer shift is against a source in Pt, from the density at the nucleus by a straight line that is fitted to the measured shifts of 12 sites. It misses those by nearly a fifth of their range, so the shift isn't given as a value."]}, "run_times": {"this_property": ["r²SCAN single point with electric field gradients (10 atoms, 10×10×10 k-mesh, 800 eV cutoff): 19 s on 16 vCPUs (AMD EPYC).", "r²SCAN single point with electric field gradients (10 atoms, 8×8×8 k-mesh, 800 eV cutoff): 63 s on 4 vCPUs (Intel Xeon).", "r²SCAN single point (10 atoms, 6×6×6 k-mesh): 11 s on 4 vCPUs (AMD EPYC).", "Together these used 10 vCPU-minutes."]}}